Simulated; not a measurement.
{"formula": "Mg2TeSe", "space_group": "Cm", "property": "effective masses", "method": {"name": "r²SCAN+rVV10 without spin–orbit coupling or phonons, as the bare bands' conductivity masses, averaged over each edge's carriers at 300 K", "program": "The DFT code and BoltzTraP2 26.3.1", "known_error": "In our tests against HSE06 with spin–orbit coupling, r²SCAN's mean masses were 8% off for the electrons of 12 semiconductors and 13% off for the holes of nine, which were mostly too light."}, "notes": ["A carrier's mass is the harmonic mean over directions.", "The distance to the next band is the least at one k-point, among the states within 0.1 eV of the edge.", "Spin–orbit coupling on its heavy atoms can change the masses markedly.", "Coordinates of k are in the reciprocal axes of the conventional cell.", "The remaining notes are on the crystal's structure and ground state.", "The gap in r²SCAN+rVV10 is typically 20 to 30% too narrow, by our tests.", "With spin–orbit coupling a gap in r²SCAN+rVV10 is usually too narrow, so it needn't be nearer the real one than the gap without."], "caution": "Some of these results are doubtful; see the notes after them.", "structure": {"cell": {"a": 14.476, "b": 4.377, "c": 7.567, "beta": 100.3}, "sites": [["Mg", "2a", 0, 0, 0], ["Mg", "2a", 0.2345, 0, 0.7426], ["Mg", "2a", 0.4795, 0, 0.4596], ["Mg", "2a", 0.7451, 0, 0.2121], ["Te", "2a", 0.4294, 0, 0.7971], ["Te", "2a", 0.6741, 0, 0.5307], ["Se", "2a", 0.1814, 0, 0.0488], ["Se", "2a", 0.9257, 0, 0.2862]], "relaxed_in": "r²SCAN+rVV10", "starting_structure": "a calculated one from the Alexandria database"}, "values": {"electron_mass_mₑ": 0.22, "electron_masses_by_direction_mₑ": {"at 7° from the normal to the ab plane": 0.21, "at 7° from a": 0.22, "along b": 0.22}, "electron_density_of_states_mass_mₑ": 0.21, "effective_density_of_conduction_states_at_300_K_per_cm3": 2.5e+18, "conduction_bottom_at": "Γ", "distance_to_the_next_conduction_band_eV": 0.86, "hole_mass_mₑ": 0.8, "hole_masses_by_direction_mₑ": {"along b": 0.29, "at 16° from the normal to the bc plane": 3.5, "at 16° from c": 12}, "hole_density_of_states_mass_mₑ": 2.7, "effective_density_of_valence_states_at_300_K_per_cm3": 1.1e+20, "valence_top_at": "near k = (0.8, 0, −0.29)", "distance_to_the_next_valence_band_eV": 0.17}, "ground_state": {"method": "r²SCAN+rVV10", "program": "dft", "energy_above_hull_meV_per_atom": 26, "magnetic_order": "none"}, "notes_on_the_results": {"notes": ["With spin–orbit coupling the valence top is at Γ, so the holes' masses may differ from these."]}, "run_times": {"this_property": ["r²SCAN+rVV10 single point with band energies, 5 runs (8 atoms, 48 k-points): from 8 s (bands at 69 k-points) to 14 s (bands at 276 k-points) on 16 vCPUs (AMD EPYC), summing to 53 s.", "r²SCAN+rVV10 single point with band energies (8 atoms, 48 k-points, bands at 1 k-point): 10 s on 4 vCPUs (AMD EPYC).", "BoltzTraP2, band interpolation and Boltzmann transport (8 atoms, 5 bands, 576 irreducible k-points): 5 s on 4 vCPUs (Intel Xeon).", "Together these used 15 vCPU-minutes."]}}